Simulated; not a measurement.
{"series": "Guests put into the same voids of amorphous Ni₅₀Zr₅₀, in which only the guest changes", "guest": "V", "host": "amorphous Ni₅₀Zr₅₀", "what": "One extra V atom, put in turn into each cell's roomiest void and the roomiest that lies 4.5 Å or more from that, and the lowest way that was found out of the place in which it comes to rest. That can be the site of a host atom, which it has pushed away. These are single hops, often uphill or with neighbours moving too, and not a path across the film.", "method": "Plane-wave PAW DFT in our DFT code, in neutral cells at the host's own lattice, with a Gaussian smearing of 0.1 eV and no vibrational terms. r²SCAN relaxed the atoms to about 0.025 eV/Å, and ran climbing-image elastic bands to 0.06, at the one k-point (¼, ¼, ¼) and without the program's default test that a top has only one unstable direction. Its energies are single points with a search for lower electronic states, on a shifted 2×2×2 mesh, with a smooth cutoff centred on 510 eV, and are extrapolated to no smearing. PBEsol and RPBE have the same structures, scaled to the host's volume in that functional, with no relaxation or search of their own, so a very low barrier can come out negative. They start from r²SCAN's state, or for a foreign guest from V to Ni afresh, with a moment on it.", "search": "The learned potential PET-MAD-S 1.6 let the guest fall, up to six times, to any lower state that it found within 2 Å or behind a barrier under 0.3 eV. It then pulled it in up to 16 directions until it rested in a well 2 Å or more away, and relaxed up to six of those paths. r²SCAN ran up to four of the lowest. From r²SCAN's start, another learned potential then made bands to up to 32 points around the guest, and r²SCAN ran up to three of the lowest. Where r²SCAN met a lower start, both searches proposed again from there, for up to six rounds in all. r²SCAN's lowest band from the last start that moves the guest 1.8 Å or more is given, with any that ends in a well preferred. In 1 of the voids a like guest's result pointed to a much lower path or site, so its path, or its whole structure with this guest in its place, was tried too, with more rounds from any lower start. ", "definitions": "The solution energy is the cell's with the guest, less the host's and that of an atom of the guest's element. Where the host relaxed to a lower state once the guest was taken out, that state is the reference (host_settled_by_eV). The barrier is the path's top over its start, and the top over the element is the sum of those two. Any settling of the glass along the path counts in its top and end. An element's reference is its crystal, relaxed in each functional: body-centred cubic V. A rate is (kT/h) exp(−barrier/kT), with that prefactor assumed, for a guest that is already at the start. It ignores the hop back, and so is no rate of diffusion. Neighbours lie within 0.45 Å of the sum of the two covalent radii. Charges and volumes are Bader's, and are null where the program warned of unstable basins at or beside the guest, and for Be, whose charges proved erratic. Moments are Hirshfeld's, and in a host that is otherwise no magnet a small one on the cell alone may be an artefact. atoms_near lists those within 3.6 Å of the guest, by their x, y and z from it in Å. band is at the one k-point, and gives each image's distance of the guest from its start in Å, and its energy in eV. Of the other bands, an unfinished one was usually stopped as too high, so its top is no saddle, and one to no well ends under 0.05 eV below its top. band's_warnings are the program's own codes. estimated_change_at_a_relaxed_volume_eV comes from the pressures and the bulk modulus, and isn't included in any value.", "lab_check": "This missed its check. In 16 scored cases in glasses of metals alone, the main method's mean barrier was on average 48% from the measured activation energy of diffusion (Hahn et al., 1987; Dörner and Mehrer, 1991; Sharma et al., 1994; Faupel et al., 2003; Rigoni et al., 2024), and too low in all, where our mark was 20%. So these single hops' barriers and rates shouldn't be taken for those of long-range diffusion. Changes between guests in one glass were off by a mean of 0.18 eV, or 65% of their measured size, and 8 of the 8 over 0.3 eV had the right sign. Ag's mean barrier in CuZr was 32% over a doubtful measurement that we had set aside beforehand. No solution energy was checked.", "known_errors": "Sites differ, so in nitrides and carbides a case's mean solution energy has a standard error of about 0.24 eV (34% of its typical size), and its mean barrier one of 0.23 eV (18%). In other hosts those are 0.16 eV (26%) and 0.18 eV (16%). A missed path leaves a barrier too high, and a missed site leaves a solution energy too high and usually its barrier too low. A settling of the glass that no run exposed counts as binding, and leaves a solution energy too low. The later rounds of the search lowered the first round's top by over 0.1 eV in 161 of 791 voids. In 5% of hops the motion across the top is chiefly the host's, so the barrier of the guest's own step may differ. In 15 cases, a search twice as hard from another seed moved 90 solution energies by a mean of 0.24 eV (31% of their mean size): 22 down and 14 up by over 0.1 eV, and at worst by 2.0. It moved 88 barriers by a mean of 0.29 eV (22% of their mean size): 22 down and 24 up by over 0.1 eV, and at worst by 2.5. It moved those 15 cases' mean barriers by a mean of 0.16 eV (12% of their mean size). Going from the one k-point to the mesh moved 1309 barriers of voids and vacancies by a mean of 0.05 eV (5% of their mean size), and a 3×3×3 mesh then moved 16 voids' barriers by a mean of 0.02 eV (1% of their mean size). VASP's r²SCAN, on the same structures, differed from 23 barriers by a mean of 0.005 eV (0.5% of their mean size). The test of a top's order left 13 voids' barriers unchanged, 12 of them in metallic glasses. Three more, in trial cells of nitrides, gave no comparison, as the repeat found a lower start. No larger cell was tried.", "the_host": {"cells": "3 periodic cells with no surface, chosen from four or five for a low energy and no strong Bragg peak, though so small a cell can be partly ordered or demixed. Learned potentials quenched them from the melt (NEP89, under 1 GPa, at about 1, 20 and 30 K/ps). The learned PET-MAD-S 1.6 annealed each briefly and kept whichever of 380 or more local disturbances, swaps of unlike atoms among them, lowered it, and r²SCAN relaxed it to about zero stress. Such a glass can still settle further, and a deposited film can be more porous, less pure or crystalline.", "atoms_in_a_cell": {"Ni": 50, "Zr": 50}, "in_r²SCAN_without_spin": {"density_g_cm3": 7.52, "one_cell's_rough_bulk_modulus_GPa": 140, "states_at_the_Fermi_level_per_eV_and_atom": 0.84, "mean_Bader_charges_e": {"Ni": -1.28, "Zr": 1.28}}}, "over_the_voids": {"solution_energy_eV": {"count": 6, "mean": {"r²SCAN": 0.45, "PBEsol": 0.65, "RPBE": 0.62}, "r²SCAN's_range": [0.07, 1.08], "r²SCAN's_standard_error": 0.17, "methods'_agreement_beyond_0.05_eV": {"on_each_member's_sign": {"agree": 6, "disagree": 0}, "on_each_pair's_order": {"agree": 13, "disagree": 1, "too_close_to_tell": 1}}}, "barrier_eV": {"count": 6, "mean": {"r²SCAN": 0.97, "PBEsol": 0.84, "RPBE": 0.82}, "r²SCAN's_range": [0.35, 1.42], "r²SCAN's_standard_error": 0.19, "methods'_agreement_beyond_0.05_eV": {"on_each_member's_sign": {"agree": 6, "disagree": 0}, "on_each_pair's_order": {"agree": 13, "disagree": 1, "too_close_to_tell": 1}}}, "top_over_the_element_eV": {"count": 6, "mean": {"r²SCAN": 1.42, "PBEsol": 1.49, "RPBE": 1.44}, "r²SCAN's_range": [1.15, 1.61], "r²SCAN's_standard_error": 0.08, "methods'_agreement_beyond_0.05_eV": {"on_each_member's_sign": {"agree": 6, "disagree": 0}, "on_each_pair's_order": {"agree": 8, "disagree": 1, "too_close_to_tell": 6}}}}, "voids": [{"cell": 1, "solution_energy_eV": {"r²SCAN": 0.07, "PBEsol": 0.31, "RPBE": 0.29}, "barrier_eV": {"r²SCAN": 1.08, "PBEsol": 0.79, "RPBE": 0.82}, "top_over_the_element_eV": {"r²SCAN": 1.15, "RPBE": 1.11}, "end_over_start_eV": {"r²SCAN": 0.98, "PBEsol": 0.67, "RPBE": 0.73}, "log10_of_the_hop's_rate_per_s": {"100 °C": {"r²SCAN": -1.7, "PBEsol": 2.2, "RPBE": 1.9, "spread": 3.9}, "400 °C": {"r²SCAN": 5.1, "PBEsol": 7.2, "RPBE": 7.0, "spread": 2.1}}, "in_r²SCAN": {"at_the_start": {"neighbours": {"Ni": {"count": 6, "shortest_Å": 2.27, "mean_Å": 2.65}, "Zr": {"count": 8, "shortest_Å": 2.73, "mean_Å": 3.19}}, "charge_e": 0.61, "volume_Å³": 13.2, "moment_μB": 1.6, "cell's_moment_μB": 1.5, "moment's_size_in_each_method_μB": {"r²SCAN": 1.6, "PBEsol": 0.9, "RPBE": 1.2}, "atoms_near": "Ni 1.95 0.07 -1.17; Ni -2.11 -0.46 0.72; Ni -0.72 -2.47 -0.40; Zr 1.86 0.09 2.00; Ni -2.10 1.27 -1.22; Ni -0.71 0.08 2.80; Ni 0.45 2.48 1.78; Zr -0.15 2.98 -0.83; Zr -0.15 0.68 -3.10; Zr -2.14 1.89 1.58; Zr 2.28 -2.35 0.32; Zr -0.39 -2.50 2.10; Zr -2.52 -1.33 -1.75; Zr 1.09 -2.15 -2.34"}, "host_atoms_displaced_over_1_Å_at_the_start": {"Zr": 1}, "rise_in_the_cell's_pressure_on_insertion_GPa": 1.2, "estimated_change_at_a_relaxed_volume_eV": {"solution_energy": -0.05, "barrier": -0.02}, "at_the_top": {"neighbours": {"Ni": {"count": 5, "shortest_Å": 2.24, "mean_Å": 2.4}, "Zr": {"count": 6, "shortest_Å": 2.57, "mean_Å": 3.06}}, "charge_e": 0.34, "volume_Å³": 13.0, "moment_μB": 0.6, "cell's_moment_μB": 0.5, "moment's_size_in_each_method_μB": {"r²SCAN": 0.6, "PBEsol": 0.0, "RPBE": 0.0}, "atoms_near": "Ni -1.62 1.28 0.87; Ni -0.45 -0.51 2.30; Ni 0.11 -1.68 -1.74; Ni 2.34 -0.05 0.67; Ni 0.59 -2.27 0.86; Zr 1.54 0.59 -1.96; Zr -2.07 -1.56 0.07; Zr 1.01 2.58 0.71; Zr -2.30 -0.10 -2.55; Zr 2.57 -2.14 -0.81; Zr -1.23 2.63 -1.91"}, "moving_most_across_the_top": "the guest", "at_the_end": {"neighbours": {"Ni": {"count": 5, "shortest_Å": 2.3, "mean_Å": 2.45}, "Zr": {"count": 6, "shortest_Å": 2.52, "mean_Å": 2.98}}, "charge_e": 0.24, "volume_Å³": 13.4, "moment_μB": 0.8, "cell's_moment_μB": 0.0, "moment's_size_in_each_method_μB": {"r²SCAN": 0.8, "PBEsol": 0.0, "RPBE": 0.0}}, "jump_Å": 2.23, "neighbours_left_behind": 6, "other_atoms_that_moved_over_1_Å": ["Ni 1.2"], "band": [[0.0, 0.0], [0.1, 0.06], [0.3, 0.17], [0.4, 0.36], [0.7, 0.57], [1.0, 0.71], [1.3, 0.83], [1.6, 0.96], [1.9, 1.11], [2.1, 1.03], [2.2, 0.99]], "other_bands'_tops_eV": ["1.33", "1.69", "1.33 (unfinished)", "1.43 (unfinished)", "1.69 (unfinished)"], "moved_with_spin": true, "rise_in_the_cell's_pressure_from_start_to_top_GPa": 0.18}}, {"cell": 1, "solution_energy_eV": {"r²SCAN": 0.82, "PBEsol": 1.02, "RPBE": 0.9}, "barrier_eV": {"r²SCAN": 0.35, "PBEsol": 0.21, "RPBE": 0.27}, "top_over_the_element_eV": {"r²SCAN": 1.17, "PBEsol": 1.23, "RPBE": 1.17}, "end_over_start_eV": {"r²SCAN": 0.08, "PBEsol": -0.16, "RPBE": -0.04}, "log10_of_the_hop's_rate_per_s": {"100 °C": {"r²SCAN": 8.2, "PBEsol": 10.1, "RPBE": 9.2, "spread": 1.9}, "400 °C": {"r²SCAN": 10.5, "PBEsol": 11.6, "RPBE": 11.1}}, "in_r²SCAN": {"start's_distance_from_the_void_Å": 1.2, "at_the_start": {"neighbours": {"Ni": {"count": 5, "shortest_Å": 2.43, "mean_Å": 2.62}, "Zr": {"count": 7, "shortest_Å": 2.66, "mean_Å": 3.04}}, "charge_e": 0.39, "volume_Å³": 13.9, "moment_μB": 1.7, "cell's_moment_μB": 2.0, "moment's_size_in_each_method_μB": {"r²SCAN": 1.7, "PBEsol": 0.5, "RPBE": 1.2}, "atoms_near": "Ni -0.36 -1.58 -1.82; Ni 1.42 1.95 0.42; Ni 1.38 -2.15 -0.17; Ni 0.52 0.80 2.38; Zr -2.61 -0.44 0.25; Zr 2.07 0.16 -1.67; Zr 0.07 -1.85 2.17; Ni -2.37 1.90 -0.66; Zr -0.10 2.68 -1.58; Zr 2.89 -0.21 1.62; Zr -0.96 2.81 1.50; Zr -1.61 0.66 -2.87"}, "host_atoms_displaced_over_1_Å_at_the_start": {"Ni": 1, "Zr": 1}, "rise_in_the_cell's_pressure_on_insertion_GPa": 1.64, "estimated_change_at_a_relaxed_volume_eV": {"solution_energy": -0.1, "barrier": 0.03}, "at_the_top": {"neighbours": {"Ni": {"count": 3, "shortest_Å": 2.2, "mean_Å": 2.45}, "Zr": {"count": 7, "shortest_Å": 2.65, "mean_Å": 3.02}}, "charge_e": 0.2, "volume_Å³": 14.9, "moment_μB": 1.6, "cell's_moment_μB": 2.1, "moment's_size_in_each_method_μB": {"r²SCAN": 1.6, "PBEsol": 0.0, "RPBE": 0.9}, "atoms_near": "Ni 1.84 -1.05 0.60; Ni -0.87 1.14 -1.78; Zr -1.95 1.38 1.15; Zr 2.07 1.47 -1.03; Ni -2.03 -1.50 1.36; Zr -0.28 -2.88 -0.03; Zr 0.07 -0.71 2.89; Zr -2.72 -0.82 -1.09; Zr 1.76 -1.52 -2.10; Ni 0.33 1.74 2.72; Ni 1.30 3.09 0.97"}, "moving_most_across_the_top": "the guest", "at_the_end": {"neighbours": {"Ni": {"count": 4, "shortest_Å": 2.26, "mean_Å": 2.63}, "Zr": {"count": 6, "shortest_Å": 2.65, "mean_Å": 2.81}}, "charge_e": -0.15, "volume_Å³": 16.1, "moment_μB": 1.4, "cell's_moment_μB": 1.4, "moment's_size_in_each_method_μB": {"r²SCAN": 1.5, "PBEsol": 0.0, "RPBE": 0.1}}, "jump_Å": 2.22, "neighbours_left_behind": 8, "other_atoms_that_moved_over_1_Å": ["Ni 1.9", "Zr 1.7", "Ni 1.4", "Zr 1.2", "Ni 1.0"], "band": [[0.0, 0.0], [0.1, 0.04], [0.2, 0.03], [0.2, 0.03], [0.4, 0.14], [0.6, 0.03], [0.6, -0.05], [0.7, 0.03], [1.4, 0.3], [1.9, 0.13], [2.2, 0.04]], "band's_warnings": ["neb_end_point"], "other_bands'_tops_eV": ["0.55", "1.10", "0.45 (unfinished)", "1.20 (unfinished)", "1.24 (unfinished)"], "moved_with_spin": true, "rise_in_the_cell's_pressure_from_start_to_top_GPa": -0.25}}, {"cell": 2, "took_the_site_of_a_host_atom": "Ni", "solution_energy_eV": {"r²SCAN": 0.25, "PBEsol": 0.6, "RPBE": 0.51}, "barrier_eV": {"r²SCAN": 1.25, "PBEsol": 1.07, "RPBE": 0.99}, "top_over_the_element_eV": {"r²SCAN": 1.5, "PBEsol": 1.67, "RPBE": 1.51}, "end_over_start_eV": {"r²SCAN": 0.95, "PBEsol": 0.68, "RPBE": 0.66}, "log10_of_the_hop's_rate_per_s": {"100 °C": {"r²SCAN": -4.0, "PBEsol": -1.6, "RPBE": -0.5, "spread": 3.5}, "400 °C": {"r²SCAN": 3.8, "PBEsol": 5.1, "RPBE": 5.7, "spread": 1.9}}, "in_r²SCAN": {"start's_distance_from_the_void_Å": 1.7, "at_the_start": {"neighbours": {"Ni": {"count": 4, "shortest_Å": 2.48, "mean_Å": 2.7}, "Zr": {"count": 8, "shortest_Å": 2.75, "mean_Å": 3.04}}, "charge_e": 0.12, "volume_Å³": 16.0, "moment_μB": 2.1, "cell's_moment_μB": 2.4, "moment's_size_in_each_method_μB": {"r²SCAN": 2.1, "PBEsol": 1.3, "RPBE": 1.8}, "atoms_near": "Ni 2.08 -1.01 0.89; Ni 0.26 2.56 0.66; Ni 1.26 1.71 -1.73; Zr -2.40 -0.04 1.34; Zr -1.35 1.98 -1.38; Zr 2.21 -0.64 -1.55; Ni 0.34 -1.55 2.45; Zr 0.26 -2.98 0.11; Zr 0.18 1.18 2.82; Zr -2.46 -1.14 -1.67; Zr 2.83 1.67 0.63; Zr -0.14 -0.15 -3.45; Ni -0.20 -2.56 -2.44"}, "host_atoms_displaced_over_1_Å_at_the_start": {"Ni": 1}, "rise_in_the_cell's_pressure_on_insertion_GPa": 1.21, "estimated_change_at_a_relaxed_volume_eV": {"solution_energy": -0.05, "barrier": -0.06}, "at_the_top": {"neighbours": {"Ni": {"count": 4, "shortest_Å": 2.28, "mean_Å": 2.46}, "Zr": {"count": 8, "shortest_Å": 2.76, "mean_Å": 3.11}}, "charge_e": 0.29, "volume_Å³": 14.3, "moment_μB": 1.7, "cell's_moment_μB": 2.3, "moment's_size_in_each_method_μB": {"r²SCAN": 1.7, "PBEsol": 0.0}, "atoms_near": "Ni -0.66 -1.59 -1.49; Ni 2.10 0.05 1.17; Ni -1.95 0.67 1.26; Ni 2.15 1.40 -0.92; Zr -1.42 2.16 -0.94; Zr 1.16 -2.42 1.09; Zr 0.14 0.15 2.93; Zr 2.01 -1.25 -1.77; Zr 0.80 2.70 1.08; Zr -2.89 -0.68 -1.03; Zr -2.09 -1.97 2.07"}, "moving_most_across_the_top": "Ni, 2.7 Å from the guest", "at_the_end": {"neighbours": {"Ni": {"count": 4, "shortest_Å": 2.27, "mean_Å": 2.44}, "Zr": {"count": 8, "shortest_Å": 2.78, "mean_Å": 3.02}}, "charge_e": 0.12, "volume_Å³": 14.6, "moment_μB": 1.3, "cell's_moment_μB": 1.7, "moment's_size_in_each_method_μB": {"r²SCAN": 1.3, "PBEsol": 0.0, "RPBE": 0.3}}, "jump_Å": 3.62, "neighbours_left_behind": 7, "other_atoms_that_moved_over_1_Å": ["Ni 2.3", "Ni 1.8", "Ni 1.5", "Zr 1.3", "Ni 1.0"], "band": [[0.0, 0.0], [0.4, 0.53], [1.2, 0.85], [1.4, 0.77], [1.3, 0.81], [1.4, 0.56], [1.9, 1.07], [2.6, 1.04], [3.0, 1.15], [3.5, 1.02], [3.6, 0.81]], "other_bands'_tops_eV": ["1.23", "1.97 (unfinished)", "2.37 (unfinished)", "2.49 (unfinished)", "1.67 (unfinished)"], "moved_with_spin": true, "rise_in_the_cell's_pressure_from_start_to_top_GPa": 0.53}}, {"cell": 2, "solution_energy_eV": {"r²SCAN": 1.08, "PBEsol": 1.14, "RPBE": 1.14}, "barrier_eV": {"r²SCAN": 0.46, "PBEsol": 0.51, "RPBE": 0.43}, "top_over_the_element_eV": {"r²SCAN": 1.54, "PBEsol": 1.65, "RPBE": 1.57}, "end_over_start_eV": {"r²SCAN": 0.22, "PBEsol": 0.48, "RPBE": 0.31}, "log10_of_the_hop's_rate_per_s": {"100 °C": {"r²SCAN": 6.7, "PBEsol": 6.1, "RPBE": 7.1, "spread": 1.0}, "400 °C": {"r²SCAN": 9.7, "PBEsol": 9.4, "RPBE": 9.9, "spread": 0.5}}, "in_r²SCAN": {"start's_distance_from_the_void_Å": 0.5, "at_the_start": {"neighbours": {"Ni": {"count": 4, "shortest_Å": 2.42, "mean_Å": 2.63}, "Zr": {"count": 7, "shortest_Å": 2.47, "mean_Å": 2.84}}, "charge_e": -0.16, "volume_Å³": 15.4, "moment_μB": 1.5, "cell's_moment_μB": 1.8, "moment's_size_in_each_method_μB": {"r²SCAN": 1.5, "PBEsol": 0.2, "RPBE": 1.0}, "atoms_near": "Ni -2.39 -0.33 -0.01; Zr -0.59 2.27 -0.77; Zr 2.36 -0.85 0.32; Ni 0.76 -0.13 2.52; Ni 2.01 1.68 -0.65; Zr -0.34 -1.97 -1.83; Zr -0.72 -2.07 1.62; Ni -1.62 0.19 -2.22; Zr -1.82 0.97 2.13; Zr 1.43 0.50 -2.84; Zr 1.34 2.46 1.73"}, "host_atoms_displaced_over_1_Å_at_the_start": {}, "rise_in_the_cell's_pressure_on_insertion_GPa": 1.16, "estimated_change_at_a_relaxed_volume_eV": {"solution_energy": -0.05, "barrier": -0.01}, "at_the_top": {"neighbours": {"Ni": {"count": 3, "shortest_Å": 2.35, "mean_Å": 2.63}, "Zr": {"count": 6, "shortest_Å": 2.56, "mean_Å": 2.83}}, "charge_e": -0.19, "volume_Å³": 17.4, "moment_μB": 1.9, "cell's_moment_μB": 1.9, "moment's_size_in_each_method_μB": {"r²SCAN": 1.9, "PBEsol": 0.7, "RPBE": 1.4}, "atoms_near": "Ni -1.71 1.61 -0.19; Ni -0.52 0.79 -2.30; Zr 0.60 -1.59 1.92; Zr 1.06 -1.34 -2.03; Zr 0.72 2.59 -0.77; Zr -0.64 1.59 2.26; Zr -2.24 -1.78 -0.58; Ni 1.86 0.67 2.34; Zr 3.18 0.05 0.18; Ni -2.00 -0.80 2.63; Ni -2.99 0.39 -1.93"}, "moving_most_across_the_top": "the guest", "at_the_end": {"neighbours": {"Ni": {"count": 3, "shortest_Å": 2.43, "mean_Å": 2.56}, "Zr": {"count": 8, "shortest_Å": 2.66, "mean_Å": 3.11}}, "charge_e": 0.06, "volume_Å³": 16.5, "moment_μB": 2.1, "cell's_moment_μB": 2.4, "moment's_size_in_each_method_μB": {"r²SCAN": 2.1, "PBEsol": 1.4, "RPBE": 1.8}}, "jump_Å": 2.42, "neighbours_left_behind": 5, "other_atoms_that_moved_over_1_Å": ["Ni 1.5"], "band": [[0.0, 0.0], [0.2, 0.11], [0.8, 0.27], [1.4, 0.48], [1.9, 0.4], [2.3, 0.28], [2.4, 0.25]], "other_bands'_tops_eV": ["0.48", "0.85", "0.70 (unfinished)", "1.07 (unfinished)", "0.80 (unfinished)"], "moved_with_spin": true, "rise_in_the_cell's_pressure_from_start_to_top_GPa": 0.07}}, {"cell": 3, "solution_energy_eV": {"r²SCAN": 0.35, "PBEsol": 0.42, "RPBE": 0.49}, "barrier_eV": {"r²SCAN": 1.26, "PBEsol": 1.27, "RPBE": 1.17}, "top_over_the_element_eV": {"r²SCAN": 1.61, "PBEsol": 1.69, "RPBE": 1.66}, "end_over_start_eV": {"r²SCAN": 0.39, "PBEsol": 0.39, "RPBE": 0.33}, "log10_of_the_hop's_rate_per_s": {"100 °C": {"r²SCAN": -4.1, "PBEsol": -4.2, "RPBE": -2.9, "spread": 1.3}, "400 °C": {"r²SCAN": 3.7, "PBEsol": 3.6, "RPBE": 4.4, "spread": 0.8}}, "in_r²SCAN": {"at_the_start": {"neighbours": {"Ni": {"count": 6, "shortest_Å": 2.41, "mean_Å": 2.63}, "Zr": {"count": 6, "shortest_Å": 2.73, "mean_Å": 2.96}}, "charge_e": 0.39, "volume_Å³": 13.7, "moment_μB": 1.7, "cell's_moment_μB": 1.9, "moment's_size_in_each_method_μB": {"r²SCAN": 1.7, "PBEsol": 0.0}, "atoms_near": "Ni -2.37 -0.29 0.32; Ni 1.26 0.95 -1.84; Ni 1.58 -1.44 -1.50; Ni 1.57 -1.97 0.85; Zr -0.91 -1.87 -1.77; Zr -1.08 1.96 1.56; Ni 0.00 2.75 -0.69; Ni 1.43 2.12 1.26; Zr 0.75 -0.37 2.81; Zr 2.94 0.41 0.13; Zr -1.14 -2.57 1.50; Zr -1.45 1.47 -2.48"}, "host_atoms_displaced_over_1_Å_at_the_start": {"Ni": 6, "Zr": 2}, "rise_in_the_cell's_pressure_on_insertion_GPa": 1.23, "estimated_change_at_a_relaxed_volume_eV": {"solution_energy": -0.05, "barrier": -0.01}, "at_the_top": {"neighbours": {"Ni": {"count": 3, "shortest_Å": 2.34, "mean_Å": 2.44}, "Zr": {"count": 7, "shortest_Å": 2.69, "mean_Å": 2.99}}, "charge_e": 0.05, "volume_Å³": 15.6, "moment_μB": 1.7, "cell's_moment_μB": 2.0, "moment's_size_in_each_method_μB": {"r²SCAN": 1.7, "PBEsol": 0.3, "RPBE": 1.2}, "atoms_near": "Ni 0.85 0.30 -2.16; Ni 0.88 -1.14 1.90; Ni -0.47 2.26 -1.22; Zr -2.29 -1.06 0.92; Zr 0.03 1.39 2.37; Zr 0.06 -2.50 -1.29; Zr 2.04 1.98 -0.39; Zr -1.82 0.11 -2.24; Zr 2.94 -0.72 -1.02; Ni -0.28 -2.92 1.36; Ni -3.09 1.35 -0.36"}, "moving_most_across_the_top": "the guest", "at_the_end": {"neighbours": {"Ni": {"count": 4, "shortest_Å": 2.36, "mean_Å": 2.5}, "Zr": {"count": 7, "shortest_Å": 2.72, "mean_Å": 2.92}}, "charge_e": 0.03, "volume_Å³": 15.0, "moment_μB": 1.4, "cell's_moment_μB": 1.6, "moment's_size_in_each_method_μB": {"r²SCAN": 1.4, "PBEsol": 0.0, "RPBE": 0.6}}, "jump_Å": 3.19, "neighbours_left_behind": 6, "other_atoms_that_moved_over_1_Å": ["Ni 3.3", "Ni 2.9", "Ni 1.9", "Ni 1.3"], "band": [[0.0, 0.0], [0.4, 0.12], [0.8, 0.24], [1.2, 0.48], [1.5, 0.78], [2.1], [2.6, 0.85], [2.8, 0.67], [3.0, 0.64], [3.1, 0.52], [3.2, 0.26]], "other_bands'_tops_eV": ["1.10", "1.16", "1.26", "1.61", "1.65 (unfinished)", "1.66 (unfinished)"], "moved_with_spin": true, "rise_in_the_cell's_pressure_from_start_to_top_GPa": 0.14}}, {"cell": 3, "solution_energy_eV": {"r²SCAN": 0.14, "PBEsol": 0.4, "RPBE": 0.39}, "barrier_eV": {"r²SCAN": 1.42, "PBEsol": 1.21, "RPBE": 1.24}, "top_over_the_element_eV": {"r²SCAN": 1.56, "PBEsol": 1.61, "RPBE": 1.63}, "end_over_start_eV": {"r²SCAN": 0.82, "PBEsol": 0.76, "RPBE": 0.76}, "log10_of_the_hop's_rate_per_s": {"100 °C": {"r²SCAN": -6.3, "PBEsol": -3.5, "RPBE": -3.9, "spread": 2.8}, "400 °C": {"r²SCAN": 2.5, "PBEsol": 4.1, "RPBE": 3.8, "spread": 1.6}}, "in_r²SCAN": {"start's_distance_from_the_void_Å": 1.2, "at_the_start": {"neighbours": {"Ni": {"count": 5, "shortest_Å": 2.46, "mean_Å": 2.77}, "Zr": {"count": 8, "shortest_Å": 2.77, "mean_Å": 3.0}}, "charge_e": 0.23, "volume_Å³": 14.6, "moment_μB": 2.0, "cell's_moment_μB": 3.0, "moment's_size_in_each_method_μB": {"r²SCAN": 2.0, "PBEsol": 1.4, "RPBE": 1.8}, "atoms_near": "Ni -0.05 2.45 -0.05; Ni 1.53 1.13 1.61; Zr 0.52 -1.20 2.44; Zr -0.05 -1.72 -2.22; Zr -2.51 1.24 0.19; Zr 2.69 -0.95 -0.06; Ni -2.02 -0.52 1.95; Zr -0.62 1.34 -2.48; Ni -2.38 -0.72 -1.55; Zr -1.55 -2.63 0.40; Ni 1.06 -2.93 0.22; Zr 2.61 2.05 -0.55; Zr -0.69 1.95 2.69"}, "host_atoms_displaced_over_1_Å_at_the_start": {"Ni": 3, "Zr": 3}, "rise_in_the_cell's_pressure_on_insertion_GPa": 1.14, "estimated_change_at_a_relaxed_volume_eV": {"solution_energy": -0.05, "barrier": -0.01}, "at_the_top": {"neighbours": {"Ni": {"count": 5, "shortest_Å": 2.29, "mean_Å": 2.63}, "Zr": {"count": 6, "shortest_Å": 2.56, "mean_Å": 2.89}}, "charge_e": 0.15, "volume_Å³": 13.7, "moment_μB": 1.4, "cell's_moment_μB": 2.0, "moment's_size_in_each_method_μB": {"r²SCAN": 1.4, "PBEsol": 0.3, "RPBE": 0.9}, "atoms_near": "Ni -1.12 -0.71 1.87; Ni 2.16 0.88 0.53; Ni 0.65 2.27 -0.83; Zr -1.93 1.40 -0.92; Zr 1.02 -1.17 -2.07; Zr 1.59 -1.44 1.72; Zr -0.07 1.92 2.04; Ni -1.52 -0.90 -2.21; Zr -0.81 -2.87 -0.04; Ni -2.96 -1.04 -0.22; Ni -2.93 0.88 1.51"}, "moving_most_across_the_top": "the guest", "at_the_end": {"neighbours": {"Ni": {"count": 6, "shortest_Å": 2.41, "mean_Å": 2.8}, "Zr": {"count": 6, "shortest_Å": 2.69, "mean_Å": 2.86}}, "charge_e": 0.26, "volume_Å³": 14.1, "moment_μB": 1.9, "cell's_moment_μB": 2.5, "moment's_size_in_each_method_μB": {"r²SCAN": 1.9, "PBEsol": 1.0, "RPBE": 1.6}}, "jump_Å": 2.19, "neighbours_left_behind": 5, "other_atoms_that_moved_over_1_Å": ["Ni 1.9", "Zr 1.9", "Zr 1.8", "Ni 1.5", "Ni 1.5", "Ni 1.2"], "band": [[0.0, 0.0], [0.1, 0.3], [0.1, 0.34], [0.1, 0.39], [0.1, 0.43], [0.1, 0.57], [0.4, 0.95], [1.29], [1.7, 1.13], [1.9, 1.0], [2.2, 0.74]], "other_bands'_tops_eV": ["1.53", "1.57", "1.96", "2.30 (unfinished)", "2.31 (unfinished)", "2.71 (unfinished)", "2.71 (unfinished)"], "moved_with_spin": true, "rise_in_the_cell's_pressure_from_start_to_top_GPa": 0.12}}], "run_times": ["a search for paths on the learned potential PET-MAD-S 1.6 (101 atoms): 3,492 s on 16 vCPUs (AMD EPYC).", "r²SCAN relaxations and elastic bands in our DFT code, for a guest in a void, 18 runs (101 atoms): 84 to 368 s each on one H100.", "searches for saddles and their ends with a learned potential, and not DFT, 8 runs (101 atoms): 88 to 196 s each on one shared H100.", "searches for lower electronic states, and single points in r²SCAN, PBEsol and RPBE, in our DFT code, 6 runs (101 atoms): 105 to 142 s each on one H100.", "a search for paths on the learned potential PET-MAD-S 1.6, 2 runs (101 atoms): 1,531 to 3,179 s each on 4 vCPUs (AMD EPYC).", "r²SCAN relaxation of an element's crystal in our DFT code (1 atoms): 10 s on 8 vCPUs (AMD EPYC).", "PBEsol relaxation of an element's crystal in our DFT code (1 atoms): 8 s on 8 vCPUs (AMD EPYC).", "RPBE relaxation of an element's crystal in our DFT code (1 atoms): 8 s on 8 vCPUs (AMD EPYC).", "searches for lower electronic states, and single points in r²SCAN, PBEsol and RPBE, in our DFT code, 3 runs (100 atoms): 38 to 57 s each on one H200."]}